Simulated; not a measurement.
{"formula": "Mn7SiO12", "space_group": "I4_1/acd", "property": "the elastic constants, and the bulk, shear and Young's moduli", "method": {"name": "small strains, starting from the crystal as relaxed in SCAN", "program": "VASP 6.6.1", "run_in": "SCAN", "as_run": ["VASP strained the relaxed crystal, in SCAN."], "in_general": "The cell is strained slightly along each independent direction, its atoms are relaxed, and the elastic constants are read from the stresses, in the ground state's own method and magnetic order. The moduli are Hill's means for a dense polycrystal at 0 K. They say how a perfect crystal gives at first, and nothing of when it yields or breaks. Our DFT code, VASP or ABINIT gives the forces and stresses, and our own scripts fit the constants to them. Outside our DFT code they also relax the atoms, and they correct VASP's stress for its cutoff."}, "notes": ["VASP strained the relaxed crystal, in SCAN."], "values": {"bulk_modulus_in_GPa": null, "shear_modulus_in_GPa": null, "Young's_modulus_in_GPa": null}, "structure": {"origin_choice": 2, "cell": {"a": 9.424, "c": 18.658}, "sites": [["Mn", "8b", 0, 0.25, 0.125], ["Mn", "16c", 0, 0, 0], ["Mn", "16e", 0.0354, 0, 0.25], ["Mn", "16f", 0.2318, 0.4818, 0.125], ["Si", "8a", 0, 0.25, 0.375], ["O", "32g", 0.078, 0.1339, 0.9252], ["O", "32g", 0.1033, 0.1018, 0.695], ["O", "32g", 0.1451, 0.0721, 0.0567]], "relaxed_in": "SCAN", "starting_structure": "a measured one from the Crystallography Open Database"}, "notes_on_the_results": {"notes": ["Stiffness: no result. A strained cell's calculation didn't finish."]}, "run_times": {"this_calculation": ["The learned potential PET-OMat, finite-difference Hessian to precondition DFT's relaxation, 3 runs (80 atoms): 27 to 45 s each on 4 vCPUs (AMD EPYC), summing to 1.9 min.", "VASP, SCAN relaxation in a fixed cell for the elastic constants, unfinished (80 atoms, 75 k-points, spin-polarised): 5.0 h on 32 vCPUs (AMD EPYC).", "Together these used 160 vCPU-hours."]}}